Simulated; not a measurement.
{"film": "amorphous In–Ga–Zn oxide (In:Ga:Zn = 2:2:1)", "defect": "one added H", "method": "Plane-wave PAW DFT in VASP 6.6.1, with the potentials In_d, Ga_d_GW, Zn, O and H, at 450 eV, in a periodic amorphous cell of about 72 metal atoms, made self-consistent at the one k-point (¼, ¼, ¼). Each run begins with a rough one in PBEsol, which in a charged cell gives a BRMIX warning, as it starts from neutral atoms. Every run is a single point at a structure that r²SCAN relaxed in our DFT code, in a cell that a learned potential had quenched. A defect's structure is a minimum from a search about one site. It needn't be the lowest there, nor its charge the stable one. The cell has one defect for about 100 O, and a uniform background cancels any charge. Its O are matched to the perfect film's by the least movement, which also names any vacant site, and a distance from the defect is from the nearest of that site and its H. r²SCAN and LAK are meta-GGAs, and HSE06 is a screened hybrid. A shift is a core electron's binding energy, as XPS sees it, less its element's mean in the perfect cell. An initial-state shift has no hole, and is that of the depth of r²SCAN's 1s level, for the metals too. A shift with the hole comes from the cost in total energy of taking an electron from one atom's O 1s, In 3d, Ga 2p or Zn 2p shell and out of the cell, while the valence electrons relax, without spin, and the atoms and the other core electrons are held. That cost less the 1s level's depth is set against its mean over eight O, or two atoms of that metal, drawn at random from the perfect cell, and the difference is added to the initial-state shift. A defect's cell is aligned with the perfect one on the levels of the half of the atoms that lie furthest from the defect. The atoms described are any hydroxyl's O, the nearest metal to any H on metal and, where electrons are trapped, the nearby metal or pair of metals whose spheres gain most s electrons in r²SCAN. Beside an H, those must also match the metals that hold the electrons in our DFT code. If that leaves no O or no metal, the most changed one is added, which is that within 4 Å whose 1s level the defect moves most, up or down. In, Ga and Zn count as bonded to O within 2.65, 2.35 and 2.5 Å, and to H within 2.45, 2.2 and 2.25, and H to O within 1.3.", "film's_making": "The film is modelled by 8 cubic, periodic and stoichiometric cells of 168 atoms, with no surface and no hydrogen of their own. A learned potential cooled each from a melt, at 10 K/ps from 1,900 to 700 K, at no pressure. r²SCAN relaxed the cells to zero pressure, though a cube keeps a shear stress of about 1 GPa, and aged them: it put a vacancy (neutral, and +2) or a proton at each O, or a hydride beside each metal atom, relaxed, undid that and relaxed again, and kept any form that was over 0.04 eV lower with no O–O or metal–metal bond. A wider search can still find lower ones. A sputtered or ALD film isn't made so, and its structure may differ.", "known_errors": "An initial-state shift can have the wrong sign beside a defect: in our first 450 or so defects, r²SCAN's hole added 0.4 to 1.0 eV at a hydroxyl, and took 0.3 to 1.0 eV from a metal with trapped electrons, 0.2 ± 0.1 from a hydride's metal and 0.1 ± 0.2 from an O beside a vacancy. Beside a charged defect that was alone, with no free carriers, the shifts would be roughly 0.2 eV higher for each positive charge and lower for each negative one, which can be 100% of them, and that isn't added. The few drawn atoms leave the zero of the shifts with a hole unsure by about 0.04 eV, or 8% of a shift of 0.5 eV. In five defects' cells, a cutoff of 600 eV or four k-points moved r²SCAN's shifts by at most 0.01 eV, or 2% of their mean size. Between gases, such shifts were within about 5% of those of PySCF with all electrons, though each metal had only two or three gases. No larger cell was tried, and no second code has repeated a film.", "lab_check": "Against hydroxyls' measured O 1s shifts in eight crystalline hydroxides and oxyhydroxides, r²SCAN's were 14% (0.16 eV) off on average, mostly too small, which passes our bar of 25%. LAK's and HSE06's were 12% off. In amorphous InGaZnO₄, ZnGa₂O₄ and ZnAl₂O₄, seven separations of O 1s from a metal's line, less the same in that metal's own oxide, were 92% (0.23 eV) off in r²SCAN, which misses that bar, though the sources themselves scatter by 0.1 to 0.3 eV. The shifts of metal–metal bonds in GaSe and InSe had the right sign and were 33% too small, but are too few for a test. No shift at a vacancy or a hydride was checked.", "series": "XPS shifts: added H atoms in amorphous In–Ga–Zn oxide (In:Ga:Zn = 2:2:1)", "cell": {"name": "cell 2, site 139", "atoms_with_no_defect": "In28 Ga28 Zn14 O98", "side_Å": 12.9, "film's_density_g/cm³": 5.88}, "charge": "+1", "hydrogen_is": "a hydroxyl", "atoms_within_4_Å_of_the_defect_or_described_below,_by_their_numbers_in_this_cell,_xyz_in_Å": "H 168: 0.00 0.00 0.00; O 99: 0.10 -0.20 -0.98; O 78: 0.13 0.32 1.52; Zn 67: -0.37 -2.13 -1.12; In 27: 2.38 0.97 -0.62; In 2: -1.71 0.35 -2.04; O 125: -0.68 -2.59 0.74; Zn 63: 0.34 -1.70 2.19; Ga 34: -1.19 1.39 2.23; O 75: 1.23 2.72 -0.59; O 135: 3.12 -0.96 -0.81; O 160: -2.25 -1.74 -1.92; In 21: 1.76 1.05 2.83; O 92: -2.87 1.79 -1.06; Ga 38: 0.91 2.54 -2.42; O 139: -0.69 1.87 -3.04; O 118: 3.28 0.61 1.47; O 102: -1.30 3.17 1.79; O 111: 2.33 1.37 -2.79", "atoms": [{"line": "O 1s of atom 99", "is": "a hydroxyl's O", "neighbours_(and_how_many_O_each_metal_has)": "Zn at 1.99 Å (4 O), In at 2.17 Å (5 O), In at 2.59 Å (6 O); H at 1.010 Å", "from_the_defect_Å": 1.01, "in_the_perfect_film": "Zn at 1.89 Å (4 O), In at 2.05 Å (5 O), In at 2.07 Å (6 O)", "moved_from_there_Å": 0.28, "initial-state_shift_in_r²SCAN_eV": 0.44, "of_which_the_change_from_the_perfect_film_eV": 1.16, "shift_with_the_hole_eV": {"r²SCAN": 0.83, "LAK": 0.93, "HSE06": 0.83}}, {"line": "Zn 2p of atom 67", "is": "the most changed metal within 4 Å", "neighbours": "O at 1.93, 1.96, 1.99 and 2.08 Å; nearest metal Ga at 2.87 Å", "from_the_defect_Å": 2.43, "in_the_perfect_film": "O at 1.89, 1.93, 1.98 and 2.08 Å; nearest metal Ga at 2.86 Å", "moved_from_there_Å": 0.1, "initial-state_shift_in_r²SCAN_eV": 0.17, "of_which_the_change_from_the_perfect_film_eV": 0.35, "shift_with_the_hole_eV": {"r²SCAN": 0.21, "LAK": 0.24, "HSE06": 0.22}}], "other_atoms_within_4_Å": {"columns": "the atom (and its neighbours), its distance from the defect in Å, its initial-state shift in r²SCAN, and the change in that from the perfect film, in eV", "rows": ["O 78 (InGaZn, was In2GaZn) 1.56 0.13 -0.32", "In 27 (6 O) 2.65 -0.02 -0.21", "In 2 (5 O) 2.69 0.17 0.23", "O 125 (GaZn2) 2.78 -0.17 0.04", "Zn 63 (5 O) 2.79 0.27 -0.10", "Ga 34 (4 O) 2.89 0.24 -0.17", "O 75 (InGaZn) 3.04 -0.15 0.10", "O 135 (InGa2) 3.37 0.13 -0.23", "O 160 (In2GaZn) 3.43 0.22 0.13", "In 21 (6 O) 3.49 0.13 0.21", "O 92 (InGaZn) 3.54 0.20 -0.12", "Ga 38 (4 O) 3.63 -0.15 -0.07", "O 139 (In2Ga) 3.64 -0.35 0.18", "O 118 (In3Ga, was In2Ga) 3.64 0.20 0.40", "O 102 (In2Ga2, was InGa2) 3.87 0.10 0.24", "O 111 (In2Ga, was In2Ga2) 3.89 -0.08 -0.22"]}, "initial-state_shifts_in_r²SCAN_of_the_cell's_97_O_other_than_a_hydroxyl's": {"mean_change_from_the_perfect_film_of_the_10_within_4_Å_eV": 0.02, "greatest_eV": {"here": 0.79, "at_the_same_sites_in_the_perfect_film": 0.96}, "number_over_+0.8_eV": {"here": 0, "at_the_same_sites_in_the_perfect_film": 1}}, "rough_addition_to_the_shifts_beside_the_defect_if_it_were_alone,_with_no_background_or_free_carriers,_as_a_point_charge_in_the_film's_calculated_static_permittivity_eV": 0.21, "mean_seconds_for_one_hole_on_16_vCPUs,_with_the_last_two_starting_from_r²SCAN's_orbitals": {"the start in PBEsol": 182, "r²SCAN": 333, "LAK": 424, "HSE06": 2079}, "run_times": ["r²SCAN ground state, with core levels and field gradients, in VASP, 2 runs (168 to 169 atoms): 573 to 610 s each on 16 vCPUs (AMD EPYC, Intel Xeon).", "single points with a core hole in r²SCAN, then LAK, then HSE06, in VASP, 2 runs (169 atoms): 2,590 to 3,449 s each on 16 vCPUs (AMD EPYC).", "LAK ground state, with core levels and field gradients, in VASP (169 atoms): 690 s on 16 vCPUs (Intel Xeon).", "HSE06 ground state, with core levels and field gradients, in VASP (169 atoms): 2,722 s on 16 vCPUs (Intel Xeon)."]}